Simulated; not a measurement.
{"formula": "ScHfCu2Al4", "space_group": "Amm2", "property": "plasma frequency and Fermi velocity", "method": {"name": "r²SCAN", "program": "The DFT code and BoltzTraP2 26.3.1", "known_error": "In our tests on 28 metals, its plasma frequencies missed the measured ones by 13% in the median and were mostly too high, most of all in the magnets Fe and FeSn, at 1.7 and 2.6 times the measured."}, "notes": ["BoltzTraP2 interpolated the bands from 684 irreducible k-points. The sums over the Fermi surface are at 300 K, without spin–orbit coupling. The plasma frequency is Drude's, unscreened. All electrons are taken to have one mean free path λ, which isn't calculated. Correlations that make electrons heavier are left out."], "structure": {"cell": {"a": 6.591, "b": 4.037, "c": 9.653}, "sites": [["Sc", "2a", 0, 0, 0], ["Hf", "2b", 0.5, 0, 0.1458], ["Cu", "2a", 0, 0, 0.2852], ["Cu", "2b", 0.5, 0, 0.8601], ["Al", "4c", 0.2003, 0, 0.706], ["Al", "4c", 0.3039, 0, 0.438]], "relaxed_in": "r²SCAN", "starting_structure": "a calculated one from the Open Quantum Materials Database"}, "values": {"plasma_frequency_eV": 3.35, "rms_fermi_velocity_1e5_m_per_s": 3.85, "resistivity_times_mean_free_path_1e-16_ohm_m2": 18.6, "lowest_plasma_frequency_eV": 2.99, "highest_plasma_frequency_eV": 3.75, "resistivity_times_mean_free_path_along_best_axis_1e-16_ohm_m2": 15.2, "resistivity_times_mean_free_path_along_worst_axis_1e-16_ohm_m2": 23.9}, "ground_state": {"method": "r²SCAN", "program": "dft", "energy_above_hull_meV_per_atom": 45, "magnetic_order": "none"}, "notes_on_the_results": {"notes": ["The plasma frequency is 3.75 eV along c, 3.27 along b and 2.99 along a, with a root mean square of 3.35. On their own k-mesh, these sums have 0.46 states per eV and atom at the Fermi level.", "The resistivity times λ is 15.2 × 10⁻¹⁶ Ω m² along c, 18.8 along b and 23.9 along a, with a harmonic mean of 18.6."]}, "run_times": {"this_property": ["r²SCAN single point with band energies (8 atoms, 320 k-points, bands at 108 k-points): 24 s on 4 vCPUs (AMD EPYC).", "r²SCAN single point with band energies, 4 runs (8 atoms, 320 k-points): from 14 s (bands at 320 k-points) to 20 s (bands at 684 k-points) on 16 vCPUs, summing to 69 s.", "BoltzTraP2, band interpolation and Boltzmann transport, 3 runs (8 atoms, 5 bands): from 3 s (108 irreducible k-points) to 6 s (283 irreducible k-points) on 4 vCPUs (AMD EPYC), summing to 14 s.", "Together these used 21 vCPU-minutes."]}}